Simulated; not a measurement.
{"formula": "LaRhAl5", "space_group": "P4/mmm", "property": "optical response and colour of a metal", "method": {"name": "r²SCAN", "program": "dft", "known_error": "In our tests on 21 metals, its reflectance near 633 nm missed the measured one by 4 percentage points in the median, but by 19 to 28 in copper, TiN and AuAl₂, and in an earlier test by 38 in VN."}, "notes": ["The spectrum is that of independent particles, without local fields or spin–orbit coupling. The free electrons' damping isn't calculated, but taken as 0.1 eV. The transitions between bands are smeared by 0.1 eV, and their lifetimes, which would smooth peaks and dips, are left out.", "A reflectance is a flat surface's at normal incidence, and the colour is that of its mirror reflection in daylight. They and ε are means over polarisations. The film is free-standing and has that mean ε, and the sunlight is AM1.5G. The sphere is far smaller than the wavelength, and a value for a range is a mean over photon energy. The dip is the lowest clear local minimum from 390 to 750 nm, and its place is only rough.", "r²SCAN misplaces the f levels of La, so the transitions from or to them are unreliable.", "The lowest plasmon is taken as the first energy at which ε₁ rises through zero with an ε₂ under 2, or under 5 if that zero is sharp. The strongest peak of energy loss can lie far higher. Over 8 eV ε₁ often grazes zero, so the plasmon can be many eV wide, and another zero could have counted. Its energy hasn't been tested against measurement."], "structure": {"cell": {"a": 4.361, "c": 7.111}, "sites": [["La", "1a", 0, 0, 0], ["Rh", "1b", 0, 0, 0.5], ["Al", "1c", 0.5, 0.5, 0], ["Al", "4i", 0, 0.5, 0.3128]], "relaxed_in": "r²SCAN", "starting_structure": "a calculated one from the Alexandria database"}, "values": {"unscreened_plasma_energy_of_free_electrons_eV": 4.79, "least_unscreened_plasma_energy_over_polarisations_eV": 3.34, "polarisation_of_plasmon_and_onset": "across c", "lowest_plasmon_eV": 15.02, "interband_onset_eV": null, "reflectance_percent": {"450 nm": 54, "550 nm": 50, "633 nm": 55, "650 nm": 55}, "permittivity_at_633_nm": {"ε1": -0.14, "ε2": 20}, "dip_in_reflectance": {"wavelength_nm": 560, "reflectance_percent": 50}, "interband_ε2": {"0.5 eV": 30, "0.75 eV": 26, "1 eV": 24, "1.25 eV": 25, "1.5 eV": 19, "2 eV": 18, "3 eV": 16, "5 eV": 7.3}, "plasmonic_quality_−ε1/ε2_at_633_nm": 0.01, "colour_CIELAB": {"L*": 77, "a*": 2, "b*": -2, "C*": 3}, "sunlight_absorbed_by_an_opaque_piece_percent": 43, "daylight_through_a_10_nm_film_percent": 25, "width_of_hyperbolic_range_eV": 0.0, "absorption_of_a_small_sphere_in_water_um2_per_um3": {"400 to 700 nm": 15, "700 to 1350 nm": 5.8}, "mean_interband_ε2_from_800_to_2500_nm": 24}, "ground_state": {"method": "r²SCAN", "program": "dft", "energy_above_hull_meV_per_atom": 86, "magnetic_order": "none"}, "notes_on_the_results": {"notes": ["The free electrons' plasma energy is 4.79 eV (5.4 across c and 3.3 along c). The plasmon is given for light polarised across c, where the crystal conducts best. That polarisation's ε₁ first rises through zero at 2.19 eV, but with an ε₂ of 16 that is too damped to count as a plasmon. The lowest zero that is sharp, or has little loss, is the plasmon at 15.02 eV.", "Up to 8 eV, the mean ε₂ of the transitions between bands has a local peak of 10 at 5.4 eV. For light polarised across c, the ε₂ of the transitions between bands is already over 1 at 0.3 eV, the lowest energy that is looked at, so no onset is given. A clear window, in which it stays under 1 just above the plasmon, is looked for only where the plasmon lies under 5 eV.", "At 633 nm, by axis, ε is −3.2 + 19i across c and 6.0 + 22i along c. Depending on the polarisation, it reflects 56% across c and 51% along c, a contrast of 5 points.", "Between 0.5 and 5 eV, a small sphere of it in water absorbs with its most prominent peak at 4.84 eV, where its cross-section for each volume is 66 μm² per μm³ and ε is −2.5 + 5.6i for the polarisation that absorbs most. The sphere's plasmon needs ε₁ near −3.5 and a small ε₂.", "From 0.75 eV to 2.18 eV, ε₁ is negative for one polarisation and positive for another, and that is the widest of several such stretches. But to count as hyperbolic it has to be larger in size than ε₂ in both, and no such range is 0.05 eV wide. Within that stretch it comes nearest at 1.28 eV, where ε is −11 + 25i across c and 10 + 25i along c."]}, "run_times": {"this_property": ["r²SCAN single point with independent-particle optics (7 atoms, 432 k-points, 80 bands, k·p interpolation between the k-points): 37 s on 4 vCPUs (AMD EPYC)."]}}